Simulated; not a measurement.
{"formula": "La3Cu2Ag2", "space_group": "C2/m", "property": "plasma frequency and Fermi velocity", "method": {"name": "r²SCAN", "program": "The DFT code and BoltzTraP2 26.3.1", "known_error": "In our tests on 28 metals, its plasma frequencies missed the measured ones by 13% in the median and were mostly too high, most of all in the magnets Fe and FeSn, at 1.7 and 2.6 times the measured."}, "notes": ["BoltzTraP2 interpolated the bands from 853 irreducible k-points. The sums over the Fermi surface are at 300 K, without spin–orbit coupling. The plasma frequency is Drude's, unscreened. All electrons are taken to have one mean free path λ, which isn't calculated. Correlations that make electrons heavier are left out."], "values": {"plasma_frequency_eV": 2.94, "rms_fermi_velocity_1e5_m_per_s": 3.66, "resistivity_times_mean_free_path_1e-16_ohm_m2": 22.1, "lowest_plasma_frequency_eV": 2.45, "highest_plasma_frequency_eV": 3.4, "resistivity_times_mean_free_path_along_best_axis_1e-16_ohm_m2": 17.1, "resistivity_times_mean_free_path_along_worst_axis_1e-16_ohm_m2": 30.9}, "structure": {"cell": {"a": 11.099, "b": 4.175, "c": 8.111, "beta": 108.74}, "sites": [["La", "2a", 0, 0, 0], ["La", "4i", 0.1824, 0, 0.6646], ["Cu", "4i", 0.3058, 0, 0.0612], ["Ag", "4i", 0.4683, 0, 0.6648]], "relaxed_in": "r²SCAN", "starting_structure": "a calculated one from the Alexandria database"}, "ground_state": {"method": "r²SCAN", "program": "dft", "energy_above_hull_meV_per_atom": 4, "magnetic_order": "none"}, "notes_on_the_results": {"notes": ["The plasma frequency is 3.40 eV along b, 2.88 at 3° from [101] and 2.45 at 15° from [10−1], with a root mean square of 2.94. On their own k-mesh, these sums have 0.63 states per eV and atom at the Fermi level.", "The resistivity times λ is 17.1 × 10⁻¹⁶ Ω m² along b, 22.2 at 7° from [101] and 30.9 at 11° from [10−1], with a harmonic mean of 22.1."]}, "run_times": {"this_property": ["r²SCAN single point with band energies, 5 runs (7 atoms, 240 k-points): from 10 s (bands at 134 k-points) to 23 s (bands at 853 k-points) on 16 vCPUs (AMD EPYC), summing to 76 s.", "BoltzTraP2, band interpolation and Boltzmann transport, 3 runs (7 atoms): from 3 s (6 bands, 134 irreducible k-points) to 7 s (7 bands, 853 irreducible k-points) on 4 vCPUs (AMD EPYC), summing to 14 s.", "Together these used 21 vCPU-minutes."]}}